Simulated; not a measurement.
{"formula": "Ra2In2O5", "space_group": "Ima2", "property": "point defect", "of": {"defect": "interstitial In"}, "method": {"name": "DD-RSH-CAM supercell at one k-point, with the atoms held where r²SCAN left them after a search in PBEsol, and corrected for its size", "program": "VASP 6.6.1, with our DFT code for the band gap and the permittivities, and pydefect 0.10.1 for the correction", "known_error": "This sort of defect wasn't checked systematically, but donors' levels deeper than 0.1 eV were 0.4 eV from measured ones on average, and anion vacancies' 0.2 eV."}, "notes": ["Charges from +3 to +1 were calculated, in a supercell of 72 atoms whose images lie 9.5 Å apart. There, at one mean-value k-point, away from Γ, VASP relaxed eight defect structures with PBEsol, and then, with r²SCAN, the best at each charge that the defect held. A relaxation stops, often at its first step in the second functional, once it is predicted to gain under 4 meV more in the first or 8 meV in the second, and that gain is counted. One that runs out of steps may have up to 50 meV left. The size correction (after Kumagai and Oba) uses a static permittivity of 13.5 to 16.4 by axis.", "VASP then ran DD-RSH-CAM on three of the defect's structures and on the perfect cell, with the atoms held. Those are the states that were stable in r²SCAN or might become so, and the hybrid hasn't tested any other charge. The valence-band top is the perfect cell's highest level, moved by r²SCAN's step from its k-point to the true top, and the gap of 2.8 eV is DD-RSH-CAM's by our DFT code. These values leave out spin–orbit coupling, which hardly changes the ground state's gap. DD-RSH-CAM's share of exact exchange falls from 100% at short range to 23% at long range, which is the inverse of the crystal's electronic permittivity, and is half way between at 0.4 Å.", "Only its likeliest places were calculated, so a lower one may have been missed. Only the nearest neighbours are listed, so longer bonds may be left out.", "In our tests on nine oxides of Zn, Cd or main-group metals, DD-RSH-CAM's gap was always wider than the measured one, by 0.7 eV on average. So this gap may be too wide, and levels may lie nearer one edge or both than is given.", "The remaining notes are on the crystal's structure and ground state.", "Nearly all the compounds of Ra from which the hull is built are copies of like elements' compounds, so a missing competing phase is likelier than usual.", "The gap of an oxide of Zn, Cd, In or tetravalent Sn in r²SCAN is often half the real one."], "caution": "Some of these results are doubtful; see the notes after them.", "values": {"host_band_gap_eV": 2.84, "stable_charges": null, "transition_levels": [{"charges": "+3/+1", "above_valence_band_eV": 2.39, "below_conduction_band_eV": 0.45}, {"charges": "+1/0", "above_valence_band_eV": null, "below_conduction_band_eV": null}]}, "structure": {"cell": {"a": 16.945, "b": 6.203, "c": 6.092}, "sites": [["Ra", "8c", 0.1112, 0.0101, 0], ["In", "4a", 0, 0, 0.4961], ["In", "4b", 0.25, 0.5599, 0.0163], ["O", "4b", 0.25, 0.6521, 0.3433], ["O", "8c", 0.0064, 0.7459, 0.2497], ["O", "8c", 0.1366, 0.0491, 0.4784]], "relaxed_in": "r²SCAN", "starting_structure": "a guess, made by putting other elements into another crystal's structure, with its cell estimated from like compounds, by learned potentials and a fit to DFT's volumes"}, "ground_state": {"method": "r²SCAN", "program": "our DFT code", "energy_above_hull_meV_per_atom": 10, "magnetic_order": "none"}, "notes_on_the_results": {"notes": ["The study in r²SCAN has these doubts. No charge more negative than +1 was calculated. The defect may rearrange again to take more carriers, so which of those are stable isn't known. The hybrid ran only on its structures, so a level beside a charge of 0 isn't settled here either.", "As the Fermi level rises through the gap, the defect's charge seems to go from +3 to +1, then 0. (+3/+1) lies 2.39 eV above the valence-band top and 0.45 eV below the conduction-band bottom. It takes more than one electron at once (negative U), and there the charge +2 lies 0.32 eV higher by a hydrogen-like estimate. (+1/0) is shallow: no supercell had that charge, and a hydrogen-like model with a calculated band mass of 0.23 free-electron masses binds it by roughly 0.015 eV. No negative state was found to be stable in the gap.", "Counting from the valence-band top, the study from r²SCAN's energies, in HSE06's gap of 1.9 eV, has (+3/+1) at 1.51 eV; (+1/0) shallow, about 0.015 eV from the conduction-band bottom by a hydrogen-like model. That puts (+3/+1) 0.37 eV below HSE06's conduction-band bottom. Not all of that study's levels are settled.", "At a charge of +3, it has 5 O at 2.12 to 2.30 Å, and 3 O atoms have moved 0.7 to 0.9 Å towards it. At a charge of +1, it has 3 O at 2.17 to 2.42 Å.", "No run was made at a charge of 0, so a deeper state there isn't ruled out. No run was made at a negative charge, since the search stops where PBEsol shows no level of the defect's own for more electrons, so such a state isn't ruled out."]}, "run_times": {"this_property": ["Our DFT code, r²SCAN DFPT permittivity and Born charges with their ground state (18 atoms, 75 k-points, 192-point k-mesh for the field's response in a reduced basis): 15 min on 16 vCPUs (Intel Xeon).", "Our DFT code, RPA@r²SCAN dielectric matrix at one q-point with its ground state (18 atoms, 4 k-points, 1,336 empty bands, 150 eV screening cutoff): 83 s on 16 vCPUs (Intel Xeon).", "Our DFT code, DD-RSH-CAM single point (18 atoms, 32 k-points): 5.2 min on 16 vCPUs (Intel Xeon).", "Our DFT code, DD-RSH-CAM's screened stand-in single point with band energies (18 atoms, 32 k-points, bands at 1 k-point): 2.9 min on 32 vCPUs (Intel Xeon).", "Our DFT code, r²SCAN single point (18 atoms, 32 k-points): 44 s on 4 vCPUs (Intel Xeon).", "Our DFT code, HSE06 single point with band energies (18 atoms, 32 k-points, bands at 1 k-point): 2.8 min on 32 vCPUs (Intel Xeon).", "Our DFT code, r²SCAN single point with band energies (18 atoms, 64 k-points, bands at 4 k-points): 84 s on 4 vCPUs (Intel Xeon).", "Our DFT code, r²SCAN DFPT Γ-point phonons, permittivity and Born charges with their ground state (18 atoms, 75 k-points, 192-point k-mesh for the field's response in a reduced basis): 44 min on 16 vCPUs (Intel Xeon).", "pydefect, finite-size charge corrections, 16 runs: 2 to 5 s each on 4 vCPUs, summing to 46 s.", "Its runs, timed or not, include those on the perfect crystal, and the semilocal search for the defect's structures."]}}